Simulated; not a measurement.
{"formula": "Co2PdZn8", "space_group": "Immm", "property": "Bader charges", "method": {"name": "r²SCAN, with Bader's analysis of the density", "program": "our DFT code", "known_error": "In our tests on over 100 crystals, our DFT code's and VASP's mean charges of an element differed by 0.01 e in the median, and by about 0.3 e at most, in perchlorates, where our DFT code's match a calculation with all the electrons."}, "notes": ["Sites are numbered by element in the order of the structure's list, and are given only where an element's atoms differ by 0.05 e or more.", "A Bader charge is not an oxidation state: in a salt it's usually smaller, and in an alloy it also counts how the atoms share the space.", "Our own script averages the atoms' charges, and gives any maximum of the density on a bond between two like atoms of a non-metal or metalloid to those atoms.", "Electrons between the atoms, as in an electride, count as an atom's unless the density has a maximum there.", "The remaining notes are on the crystal's structure and ground state.", "r²SCAN puts the magnetic metals Cr, Fe and Co too low in energy beside many of their compounds, so one that has been made can seem unstable, most of all where that element is among its competing phases.", "r²SCAN can give a metal moments that are too large, or that the real one lacks, and can choose the wrong order."], "structure": {"cell": {"a": 4.022, "b": 6.465, "c": 11.48}, "sites": [["Co", "4i", 0, 0, 0.2974], ["Pd", "2a", 0, 0, 0], ["Zn", "4h", 0, 0.1923, 0.5], ["Zn", "4j", 0.5, 0, 0.1543], ["Zn", "8l", 0, 0.2947, 0.1497]], "relaxed_in": "r²SCAN", "starting_structure": "a calculated one from the Alexandria database"}, "values": {"mean_charges_e": {"Co": -0.21, "Pd": -0.71, "Zn": 0.14}, "charges_of_unlike_sites_e": {"Zn1": 0.12, "Zn2": 0.23, "Zn3": 0.11}, "mean_basin_volumes_Å3": {"Co": 13.3, "Pd": 17.6, "Zn": 13.1}}, "ground_state": {"method": "r²SCAN", "program": "our DFT code", "energy_above_hull_meV_per_atom": 92, "magnetic_order": "antiferromagnetic"}, "run_times": {"this_property": ["Our DFT code, r²SCAN single point with Bader charges (22 atoms, 320 k-points, spin-polarised): 4.0 min on 16 vCPUs (AMD EPYC)."]}}